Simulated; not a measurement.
{"formula": "ScPd2Cu", "space_group": "P4/mmm", "property": "plasma frequency and Fermi velocity", "method": {"name": "r²SCAN", "program": "The DFT code and BoltzTraP2 26.3.1", "known_error": "In our tests on 28 metals, its plasma frequencies missed the measured ones by 13% in the median and were mostly too high, most of all in the magnets Fe and FeSn, at 1.7 and 2.6 times the measured."}, "notes": ["BoltzTraP2 interpolated the bands from 308 irreducible k-points. The sums over the Fermi surface are at 300 K, without spin–orbit coupling. The plasma frequency is Drude's, unscreened. All electrons are taken to have one mean free path λ, which isn't calculated. Correlations that make electrons heavier are left out."], "values": {"plasma_frequency_eV": 2.75, "rms_fermi_velocity_1e5_m_per_s": 4.14, "resistivity_times_mean_free_path_1e-16_ohm_m2": 37.7, "lowest_plasma_frequency_eV": 2.72, "highest_plasma_frequency_eV": 2.81, "resistivity_times_mean_free_path_along_best_axis_1e-16_ohm_m2": 29.7, "resistivity_times_mean_free_path_along_worst_axis_1e-16_ohm_m2": 43.6}, "structure": {"cell": {"a": 4.02, "c": 3.7}, "sites": [["Sc", "1a", 0, 0, 0], ["Pd", "2e", 0, 0.5, 0.5], ["Cu", "1c", 0.5, 0.5, 0]], "relaxed_in": "r²SCAN", "starting_structure": "a calculated one from the Alexandria database"}, "ground_state": {"method": "r²SCAN", "program": "dft", "energy_above_hull_meV_per_atom": 4, "magnetic_order": "none"}, "notes_on_the_results": {"notes": ["The plasma frequency is 2.72 eV in the ab plane and 2.81 along c, with a root mean square of 2.75. On their own k-mesh, these sums have 0.25 states per eV and atom at the Fermi level.", "The resistivity times λ is 43.6 × 10⁻¹⁶ Ω m² in the ab plane and 29.7 along c, with a harmonic mean of 37.7."]}, "run_times": {"this_property": ["r²SCAN single point with band energies, 3 runs (4 atoms, 686 k-points): from 9 s (bands at 125 k-points) to 12 s (bands at 320 k-points) on 4 vCPUs (AMD EPYC), summing to 33 s.", "BoltzTraP2, band interpolation and Boltzmann transport, 2 runs (4 atoms, 4 bands): 12 s (308 irreducible k-points) and 15 s (125 irreducible k-points) on 4 vCPUs (AMD EPYC).", "Together these used 4.0 vCPU-minutes."]}}